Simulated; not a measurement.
{"formula": "AgCd2GaS4", "space_group": "Pmn2_1", "property": "point defect", "of": {"defect": "S vacancy", "site": ["S", "4b", 0.2324, 0.6749, 0.6125]}, "method": {"name": "r²SCAN supercell at one k-point, searched from several starting structures in PBEsol, corrected for its size, and set against HSE06's band edges", "program": "VASP 6.6.1, with our DFT code for the band edges and the permittivity, and pydefect 0.10.1 for the correction", "known_error": "Seven anion vacancies' levels were 0.6 eV from measured ones on average; formation energies were 0.5 eV off for Schottky and Frenkel pairs, nearly all in halides, and a like calculation of neutral oxygen vacancies was 0.8 eV off."}, "notes": ["Only the nearest neighbours are listed, so longer bonds may be left out.", "The remaining notes are on the crystal's structure and ground state.", "r²SCAN puts Cu's and Ag's filled d levels too high, so such a compound's gap is typically 0.6 to 1.1 eV too narrow, and can close."], "caution": "Some of these results are doubtful; see the notes after them.", "values": {"host_band_gap_eV": 2.22, "stable_charges": [2, 0], "further_charges_may_be_stable": true, "transition_levels": [{"charges": "+2/0", "above_valence_band_eV": 1.04, "below_conduction_band_eV": 1.18}], "formation_energy_with_fermi_level_at_valence_band_top_eV": {"+2": -0.05, "+1": 1.37, "0": 2.03, "-1": 4.44, "-2": 6.84}, "formation_energy_with_fermi_level_in_mid_gap_eV": 2.03, "growth_for_these_energies": {"favours_the_defect": "most", "chemical_potentials_from_elements_at_0_K_eV": {"S": -0.78}, "in_equilibrium_with": ["elemental Ag", "solid CdS from the Materials Project", "solid CdGa₂S₄ from the Materials Project"]}, "opposite_growth": {"chemical_potentials_from_elements_at_0_K_eV": {"S": 0.0}, "in_equilibrium_with": ["elemental S"], "adds_to_formation_energy_eV": 0.78}, "capture_of_a_carrier": {"charge_before": 1, "captures": "hole", "zero_phonon_line_eV": 1.42, "relaxation_energy_eV": 1.06, "mean_phonon_energy_meV": 18, "huang_rhys_factor": 59.4, "classical_barrier_to_nonradiative_capture_eV": 0.03, "emission_peak_if_radiative_eV": null, "emission_width_at_300_K_eV": null}}, "structure": {"cell": {"a": 8.178, "b": 6.926, "c": 6.631}, "sites": [["Ag", "2a", 0, 0.1596, 0], ["Cd", "4b", 0.2472, 0.3239, 0.496], ["Ga", "2a", 0, 0.8228, 0.4998], ["S", "2a", 0, 0.1338, 0.6146], ["S", "2a", 0, 0.8201, 0.1557], ["S", "4b", 0.2324, 0.6749, 0.6125]], "relaxed_in": "r²SCAN", "starting_structure": "a measured one from the Crystallography Open Database"}, "ground_state": {"method": "r²SCAN", "program": "our DFT code", "energy_above_hull_meV_per_atom": 0, "magnetic_order": "none"}, "notes_on_the_results": {"notes": ["Charges from +2 to −2 were calculated, in a supercell of 48 atoms whose images lie 9.6 Å apart. There, at one mean-value k-point, away from Γ, VASP relaxed 15 defect structures with PBEsol, and then, with r²SCAN, the best at each charge that the defect held. A relaxation stops, often at its first step in the second functional, once it is predicted to gain under 4 meV more in the first or 8 meV in the second, and that gain is counted. One that runs out of steps may have up to 50 meV left. The size correction (after Kumagai and Oba) uses a static permittivity of 8.8 to 9.2 by axis. Of three sites it is on the one that is lowest at a charge of +2, by 0.10 and 0.22 eV in PBEsol. Its other charges were started only there, and on another site its levels may differ.", "Aligned by the mean electrostatic potential, HSE06's valence-band top lies 0.45 eV below r²SCAN's, and its conduction-band bottom 0.21 eV above r²SCAN's, whose gap is 1.57 eV with the supercell's settings. Unless it is said below, a deep level stays put while those edges move, so its depth changes by that edge's shift.", "The level (+2/0) takes more than one electron at once (negative U), and there the charge +1 lies 0.38 eV higher. No negative state was found to be stable in the gap (though the crossing (0/−1) lies only 0.18 eV inside the conduction band).", "At a charge of +2, its nearest Ga (at first 2.28 Å away) moves about 0.7 Å outwards, its 2 nearest Cd (at first 2.55 Å away) move about 0.75 Å outwards, and its nearest Ag (at first 2.58 Å away) moves about 0.6 Å outwards. At a charge of 0, its nearest Ga (at first 2.28 Å away) moves about 0.35 Å inwards, its 2 nearest Cd (at first 2.55 Å away) move about 0.55 Å inwards, and its nearest Ag (at first 2.58 Å away) moves about 0.65 Å outwards.", "At a charge of −2 it or the atoms near it can rearrange, but the best such structure that was found misses being stable by 0.37 eV where it comes nearest: one Cd atom nearby moves 1.1 Å towards the site, and then has 1 Ga at 2.71 Å, 3 S at 2.74 to 2.95 Å, 1 Ag at 2.90 Å and 1 Cd at 2.91 Å, while one other Cd atom moves 0.8 Å towards the site.", "At a charge of +1 the defect can capture a hole from the valence-band top, which frees 1.42 eV. The atoms then move, by 8.1 amu^½ Å in mass-weighted distance, and give 1.06 eV to phonons, so the emission peaks at 0.36 eV. Of that relaxation, 0.10 eV is the correction for the cell's size, mostly for the ions' polarisation beyond it. The motion and its forces are only those within the cell. By the forces that set off that motion, the phonons' mean energy is 18 meV, and so the Huang–Rhys factor is 59. That makes the band 0.32 eV wide at half its height in the cold, and 0.56 eV at 300 K. The two states' parabolas cross 0.03 eV up, which is the classical barrier to capture without light. Any error in HSE06's gap passes into these energies. This capture is at the level (+2/+1), 1.42 eV above the valence-band top and 0.80 eV below the conduction-band bottom. That isn't among the levels above, since the state at a charge of +1 misses being stable by 0.38 eV where it comes nearest. In that state, with one unpaired electron and 48% of the atoms' spin on one Ga, its nearest Ga (at first 2.28 Å away) moves about 0.1 Å inwards, its 2 nearest Cd (at first 2.55 Å away) move about 0.6 Å outwards, and its nearest Ag (at first 2.58 Å away) moves about 0.6 Å outwards. Stiff modes rule the phonons' mean energy, so the Huang–Rhys factor is a lower bound. By these energies so much of what the capture frees goes to phonons that it would hardly give light, so its peak and width are only for information. In our tests in GaN, this method's emission peaks were 0.15 to 0.9 eV too low.", "A separate search, for the crystal's doping limits, found this defect lower, with a formation energy at the valence-band top of 3.94 eV at a charge of −1, though perhaps on another site. So a stable charge or a level may be missing or wrong here.", "With the Fermi level less than 0.02 eV above the valence-band top its energy is below zero, so it would form until it had pushed the Fermi level back."]}, "run_times": {"this_property": ["Our DFT code, r²SCAN single point (16 atoms, 36 k-points): 11 s on 4 vCPUs (AMD EPYC).", "Our DFT code, HSE06 single point (16 atoms, 36 k-points): 1.9 min on 16 vCPUs (AMD EPYC).", "Our DFT code, r²SCAN single point with band energies (16 atoms, 54 k-points, bands at 4 k-points): 26 s on 4 vCPUs (AMD EPYC).", "Our DFT code, r²SCAN DFPT Γ-point phonons, permittivity and Born charges with their ground state (16 atoms, 48 k-points, 180-point k-mesh for the density and further k-points of its own for the field's response): 3.2 min on 16 vCPUs (AMD EPYC).", "pydefect, finite-size charge corrections, 18 runs: 2 to 3 s each on 4 vCPUs (AMD EPYC), summing to 37 s.", "Its runs, timed or not, include those on the perfect crystal, and any on an element, but not those behind its hull of competing phases."]}}